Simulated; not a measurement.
{"formula": "LiBaPO4", "space_group": "P31c", "property": "dielectric response", "method": {"name": "r²SCAN perturbation theory, at 0 K", "program": "dft", "known_error": "In our tests against measurements, in r²SCAN, electronic permittivities of main-group and closed-shell compounds were typically 4% too high (65 crystals), and static ones under 20 were 4% off (85, mostly measured at room temperature)."}, "notes": ["The indices and the reflectance, at normal incidence, hold well below the gap and above the vibrations, and the polarisability is by Clausius and Mossotti's relation. A single permittivity is a mean over directions, and the single index and the reflectance follow from the mean electronic permittivity. The principal indices are listed lowest first, and the birefringence is their spread.", "Tensors have x along a and y in the plane of a and b, and a Born tensor is that of the atom at its site's listed position, with a row for each direction of the field. An element's sites are numbered in the structure's order.", "The listed frequencies are harmonic, at Γ and transverse, with each degenerate set given once. Stability away from Γ wasn't calculated.", "The static permittivity is for a cell that keeps its shape, so it leaves out any part from a piezoelectric strain.", "The remaining notes are on the crystal's structure and ground state.", "The gap in r²SCAN is typically 20 to 30% too narrow, by our tests."], "values": {"static_permittivity": 8.54, "electronic_permittivity": 2.7, "ionic_permittivity": 5.85, "refractive_index": 1.64, "principal_refractive_indices": [1.635, 1.635, 1.655], "birefringence": 0.019, "reflectance_below_the_gap": 0.059, "electronic_polarisability_Å3_per_formula_unit": 8.49, "static_permittivity_tensor": [[8.48, 0, 0], [0, 8.48, 0], [0, 0, 8.67]], "electronic_permittivity_tensor": [[2.67, 0, 0], [0, 2.67, 0], [0, 0, 2.74]], "born_charges_e": [{"site": "Li", "mean": 1.05, "tensor": [[1.06, 0.06, 0], [-0.06, 1.06, 0], [0, 0, 1.03]]}, {"site": "Ba", "mean": 2.66, "tensor": [[2.49, -0.02, 0], [0.02, 2.49, 0], [0, 0, 3.0]]}, {"site": "P", "mean": 3.22, "tensor": [[3.33, -0.22, 0], [0.22, 3.33, 0], [0, 0, 3.0]]}, {"site": "O1", "mean": -1.76, "tensor": [[-1.45, 0.01, 0], [-0.01, -1.45, 0], [0, 0, -2.38]]}, {"site": "O2", "mean": -1.72, "tensor": [[-1.45, -0.28, 0.2], [-0.38, -2.17, 0.35], [0.22, 0.34, -1.55]]}], "infrared_active_frequencies_cm-1": [48, 91, 105, 132, 136, 174, 272, 391, 413, 440, 477, 480, 567, 579, 582, 955, 1013, 1029, 1030], "permittivity_that_each_adds": [0.4, 0.09, 0.0, 2.58, 1.54, 0.0, 0.01, 0.02, 0.08, 0.28, 0.12, 0.17, 0.03, 0.13, 0.0, 0.0, 0.13, 0.13, 0.13], "other_optical_frequencies_cm-1": [142, 225, 266, 431, 599, 957, 1086], "highest_polar_longitudinal_frequency_cm-1": 1112}, "structure": {"cell": {"a": 5.116, "c": 8.692}, "sites": [["Li", "2b", "1/3", "2/3", 0], ["Ba", "2a", 0, 0, 0.1923], ["P", "2b", "1/3", "2/3", 0.3956], ["O", "2b", "1/3", "2/3", 0.2175], ["O", "6c", 0.0519, 0.3757, 0.4505]], "relaxed_in": "r²SCAN", "starting_structure": "a calculated one from the Open Quantum Materials Database"}, "ground_state": {"method": "r²SCAN", "program": "dft", "energy_above_hull_meV_per_atom": 7, "magnetic_order": "none"}, "notes_on_the_results": {"notes": ["Of the 5.85 that the ions add to the mean permittivity, 2.58 comes from the vibration at 132 cm⁻¹ (kinetic energy 42% Ba, 40% O and 16% P) and 1.54 from that at 136 cm⁻¹ (42% Ba, 38% O and 17% P). The lowest vibration that adds 0.1 or more is at 48 cm⁻¹ (72% O and 28% Ba), and adds 0.40. The polar vibrations' mean frequency, weighted by what each adds and taken over inverse squares, is 118 cm⁻¹.", "The lowest optical vibration's kinetic energy is 72% O and 28% Ba, and the highest one's 59% O and 41% P.", "The remaining notes are on the crystal's structure and ground state.", "The crystal's relaxation began in space group Cc with 14 atoms in the primitive cell, and ended within 0.03 Å of the higher symmetry of space group P31c."]}, "run_times": {"this_property": ["r²SCAN DFPT Γ-point phonons, permittivity and Born charges with their ground state (14 atoms, 48 k-points, further k-points of its own for the field's response): 42 s on 16 vCPUs (AMD EPYC)."]}}